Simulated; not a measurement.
{"formula": "Cs3Sc2NpTe6", "space_group": "C2/m", "property": "band gap", "method": {"name": "HSE06, without phonons or spin–orbit coupling", "program": "dft", "known_error": "We have no test on such magnets, and in our tests on four magnetic dioxides of actinides HSE06 missed the measured gap by 0.3 eV on average."}, "notes": ["Whether the gap is direct is judged in the zone of the magnetic cell, which is twice as large as the crystal's primitive cell and folds its bands.", "Spin–orbit coupling, which is left out, splits the 5f bands of neptunium, and may change this gap markedly.", "HSE06 with spin–orbit coupling isn't set up here for magnets.", "The remaining notes are on the crystal's structure and ground state.", "A partly filled 5f shell has several states in r²SCAN, and a calculation can end in one that is up to 0.1 eV per atom above the lowest, with another gap and another ranking of the magnetic orders.", "The ground state's moments on neptunium are the spins alone, without the orbital moments that spin–orbit coupling brings. The real moments on neptunium, and their order, may be quite different, or they may vanish.", "The ground state's band edges weren't searched for again with spin–orbit coupling, so its gap with that may be too wide. The ground state's two gaps alone don't show whether spin–orbit coupling has inverted the bands.", "r²SCAN+rVV10 can choose the wrong magnetic order, or give one to a crystal that really has none."], "caution": "The crystal's structure or ground state is in some doubt; see the notes after the results.", "values": {"band_gap_eV": 1.56, "gap_type": "indirect, but nearly direct", "least_direct_gap_eV": 1.57, "band_gap_with_spin_orbit_eV": null}, "structure": {"cell": {"a": 7.654, "b": 13.271, "c": 9.184, "beta": 106.22}, "sites": [["Cs", "2a", 0, 0, 0], ["Cs", "4g", 0, 0.3396, 0], ["Sc", "4h", 0, 0.1674, 0.5], ["Np", "2d", 0, 0.5, 0.5], ["Te", "4i", 0.2104, 0, 0.6843], ["Te", "8j", 0.2377, 0.3244, 0.6871]], "relaxed_in": "r²SCAN+rVV10", "starting_structure": "a calculated one from the Alexandria database"}, "ground_state": {"method": "r²SCAN+rVV10", "program": "dft", "energy_above_hull_meV_per_atom": 0, "band_gap_eV": 0.9, "band_gap_with_spin_orbit_eV": 0.64, "magnetic_order": "antiferromagnetic"}, "notes_on_the_results": {"notes": ["The remaining notes are on the crystal's structure and ground state.", "In its magnetic order, a distortion strains the crystal by up to 0.2%, which is averaged out in the structure that is given."]}, "run_times": {"this_property": ["HSE06 single point with band energies, 2 runs (24 atoms, 8 k-points, bands at 5 k-points, spin-polarised): 41 to 62 min each on 32 vCPUs (Intel Xeon).", "PBEsol+U single point, 2 runs (24 atoms, 4 k-points, spin-polarised): 69 s to 15 min each on 4 vCPUs (Intel Xeon).", "PBEsol+U search for the lowest filling of the orbitals (24 atoms, 4 k-points, spin-polarised, light settings): 12 min on 4 vCPUs (Intel Xeon).", "Together these used 57 vCPU-hours."]}}